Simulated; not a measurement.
{"formula": "LaNbO4", "space_group": "C2/c", "property": "point defect", "of": {"defect": "W on Nb's site"}, "method": {"name": "DD-RSH-CAM supercell at one k-point, with the atoms held where r²SCAN left them after a search in PBEsol, and corrected for its size", "program": "VASP 6.6.1, with our DFT code for the band gap and the permittivities, and pydefect 0.10.1 for the correction", "known_error": "Seventeen donors' levels were 0.19 eV from measured ones on average, but the six deeper than 0.1 eV were 0.4 off and the worst 1.7."}, "notes": ["Charges from +1 to −1 were calculated, in a supercell of 60 atoms whose images lie 10.3 Å apart. There, at one mean-value k-point, away from Γ, VASP relaxed ten defect structures with PBEsol, and then, with r²SCAN, the best at each charge that the defect held. A relaxation stops, often at its first step in the second functional, once it is predicted to gain under 4 meV more in the first or 8 meV in the second, and that gain is counted. One that runs out of steps may have up to 50 meV left. The size correction (after Kumagai and Oba) uses a static permittivity of 14 to 41 by axis.", "VASP then ran DD-RSH-CAM on three of the defect's structures and on the perfect cell, with the atoms held. Those are the states that were stable in r²SCAN or might become so, and the hybrid hasn't tested any other charge. The valence-band top is the perfect cell's highest level, moved by r²SCAN's step from its k-point to the true top, and the gap of 6.6 eV is DD-RSH-CAM's by our DFT code. DD-RSH-CAM's share of exact exchange falls from 100% at short range to 23% at long range, which is the inverse of the crystal's electronic permittivity, and is half way between at 0.3 Å. Where a band edge is made of d levels whose shell isn't full, DD-RSH-CAM's gap can be far too wide: by 1 to 3 eV in the monoxides from MnO to NiO (Liu et al., 2020, J. Phys.: Condens. Matter 32, 015502). In our tests it is 0.7 eV too wide in TiO₂, whose shell is empty, and in LiCoO₂, whose cobalt has no moment, it is 6.5 eV where HSE06 gives 4.2.", "Only the nearest neighbours are listed, so longer bonds may be left out.", "The remaining notes are on the crystal's structure and ground state.", "In a wide-gap oxide of Ti, V, Nb, Ta, Mo or W, the gap in r²SCAN is typically 0 to 15% below the measured edge of absorption, by our tests."], "caution": "Some of these results are doubtful; see the notes after them.", "values": {"host_band_gap_eV": 6.59, "stable_charges": [1, 0, -1], "transition_levels": [{"charges": "+1/0", "above_valence_band_eV": 4.64, "below_conduction_band_eV": 1.94}, {"charges": "0/-1", "above_valence_band_eV": 6.46, "below_conduction_band_eV": 0.13}]}, "structure": {"cell": {"a": 7.401, "b": 11.563, "c": 5.241, "beta": 131.53}, "sites": [["La", "4e", 0, 0.1287, 0.25], ["Nb", "4e", 0, 0.6069, 0.25], ["O", "8f", 0.1497, 0.2949, 0.6602], ["O", "8f", 0.2386, 0.4665, 0.179]], "relaxed_in": "r²SCAN", "starting_structure": "a measured one from the Crystallography Open Database"}, "ground_state": {"method": "r²SCAN", "program": "our DFT code", "energy_above_hull_meV_per_atom": 0, "magnetic_order": "none"}, "notes_on_the_results": {"notes": ["As the Fermi level rises through the gap, the defect's charge goes from +1 to 0, then −1. (+1/0) lies 4.64 eV above the valence-band top and 1.94 eV below the conduction-band bottom. (0/−1) lies 6.46 eV above the valence-band top and 0.13 eV below the conduction-band bottom.", "Counting from the valence-band top, the study from r²SCAN's energies, in HSE06's gap of 5.4 eV, has (+1/0) at 4.15 eV; (0/−1) at 5.19 eV. That puts (+1/0) 1.22 eV and (0/−1) 0.18 eV below HSE06's conduction-band bottom.", "At a charge of +1, it has 4 O at 1.79 to 1.84 Å, where Nb had 4 O at 1.85 to 1.91 Å. At a charge of 0, with one unpaired electron and 88% of the atoms' spin on one W, it has 4 O at 1.88 Å, where Nb had 4 O at 1.85 to 1.91 Å. At a charge of −1, it has 4 O at 1.81 to 1.95 Å, where Nb had 4 O at 1.85 to 1.91 Å, and lies 0.3 Å off the site.", "At a charge of −1, DD-RSH-CAM leaves a force of 1.0 eV/Å, net of any in the perfect cell, on an atom, so that state might gain up to some tenths of an eV by relaxing.", "Where W has a partly filled d or f shell, its levels are less sure, since its structures and spins are r²SCAN's, and a hybrid too can misplace such a shell. At a charge of −1 the extra electrons spread widely from each of the search's usual starting structures that settled in PBEsol, whose conduction band lies too low. So four distorted starting structures were relaxed again at a k-point where that band lies 0.18 eV higher. The lowest structure that kept those electrons localised was relaxed in r²SCAN at the usual k-point, and kept them there too.", "In the study in r²SCAN, the last electron at a charge of −1 is bound hardly more deeply, if at all, than one that traps itself in the perfect crystal, which gains 0.70 eV with its self-interaction avoided. So it may belong or pass to the host, and that charge may not be stable."]}, "run_times": {"this_property": ["Our DFT code, r²SCAN DFPT permittivity and Born charges with their ground state (12 atoms, 60 k-points, further k-points of its own for the field's response): 8 s on 16 vCPUs (AMD EPYC).", "Our DFT code, RPA@r²SCAN dielectric matrix at one q-point with its ground state (12 atoms, 4 k-points, 700 empty bands, 150 eV screening cutoff): 11 s on 16 vCPUs (AMD EPYC).", "Our DFT code, DD-RSH-CAM single point (12 atoms, 32 k-points): 34 s on 16 vCPUs (AMD EPYC).", "Our DFT code, DD-RSH-CAM's screened stand-in single point with band energies (12 atoms, 32 k-points, bands at 6 k-points): 52 s on 16 vCPUs (AMD EPYC).", "Our DFT code, r²SCAN single point (12 atoms, 60 k-points): 9 s on 4 vCPUs (AMD EPYC).", "Our DFT code, HSE06 single point with band energies (12 atoms, 32 k-points, bands at 6 k-points): 83 s on 16 vCPUs (AMD EPYC).", "Our DFT code, r²SCAN single point with band energies (12 atoms, 128 k-points, bands at 4 k-points): 12 s on 4 vCPUs (AMD EPYC).", "Our DFT code, r²SCAN DFPT Γ-point phonons, permittivity and Born charges with their ground state (12 atoms, 60 k-points, further k-points of its own for the field's response): 13 s on 16 vCPUs (AMD EPYC).", "Our DFT code, r²SCAN DFPT Γ-point phonons with their ground state (12 atoms, 224 k-points): 48 s on 16 vCPUs (Intel Xeon).", "pydefect, finite-size charge corrections, 12 runs: 2 to 3 s each on 4 vCPUs (AMD EPYC), summing to 26 s.", "Its runs, timed or not, include those on the perfect crystal, and the semilocal search for the defect's structures."]}}